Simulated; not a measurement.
{"formula": "Ba4NiZn3", "space_group": "Pmm2", "property": "electric field gradients and quadrupole couplings", "method": {"name": "r²SCAN", "program": "our DFT code", "known_error": "In our tests on 74 crystals, 83 quadrupole couplings of various elements lay typically 10% from the measured ones, and within 25% four times in five, though small ones can be far off."}, "notes": ["The gradients are for atoms at rest. Vzz is the tensor's principal value of largest size. A coupling is the size of eQVzz/h, for the isotope's tabulated quadrupole moment Q (Stone, IAEA, INDC(NDS)-0833, 2021). A site's number counts its element's sites in the structure's order.", "The gradient at Ni is less sure than the known error says. In our repeats of gradients over 0.3 × 10²¹ V/m² that passed our other checks, our DFT code's and VASP's sizes differed by over a quarter at 17 of 48 sites of Ni and 12 of 44 of Ir, against 4% of all others."], "caution": "Some of these results are doubtful; see the notes after them.", "values": {"sites": {"Ba1": {"Vzz_1e21_V_per_m2": -3.48, "asymmetry": 0.42, "isotope": "137Ba", "quadrupole_coupling_size_MHz": 19.9, "highest_NQR_line_MHz": 10.2}, "Ba2": {"Vzz_1e21_V_per_m2": -5.48, "asymmetry": 0.95, "isotope": "137Ba", "quadrupole_coupling_size_MHz": 31.3, "highest_NQR_line_MHz": 17.8}, "Ba3": {"Vzz_1e21_V_per_m2": -2.76, "asymmetry": 0.41, "isotope": "137Ba", "quadrupole_coupling_size_MHz": 15.7, "highest_NQR_line_MHz": 8.08}, "Ba4": {"Vzz_1e21_V_per_m2": -3.44, "asymmetry": 0.19, "isotope": "137Ba", "quadrupole_coupling_size_MHz": 19.7, "highest_NQR_line_MHz": 9.88}, "Ni": {"Vzz_1e21_V_per_m2": 2.73, "asymmetry": 0.79, "isotope": "61Ni", "quadrupole_coupling_size_MHz": 10.7, "highest_NQR_line_MHz": 5.87}, "Zn1": {"Vzz_1e21_V_per_m2": 4.47, "asymmetry": 0.45, "Vzz_axis": "along b", "isotope": "67Zn", "quadrupole_coupling_size_MHz": 13.2, "highest_NQR_line_MHz": 3.82}, "Zn2": {"Vzz_1e21_V_per_m2": -6.59, "asymmetry": 0.57, "Vzz_axis": "along a", "isotope": "67Zn", "quadrupole_coupling_size_MHz": 19.4, "highest_NQR_line_MHz": 5.52}, "Zn3": {"Vzz_1e21_V_per_m2": 4.71, "asymmetry": 0.5, "Vzz_axis": "along b", "isotope": "67Zn", "quadrupole_coupling_size_MHz": 13.9, "highest_NQR_line_MHz": 3.99}}}, "structure": {"cell": {"a": 4.545, "b": 4.615, "c": 13.536}, "sites": [["Ba", "1a", 0, 0, 0], ["Ba", "1b", 0, 0.5, 0.4893], ["Ba", "1c", 0.5, 0, 0.7145], ["Ba", "1d", 0.5, 0.5, 0.2332], ["Ni", "1a", 0, 0, 0.3391], ["Zn", "1b", 0, 0.5, 0.8098], ["Zn", "1c", 0.5, 0, 0.4073], ["Zn", "1d", 0.5, 0.5, 0.9056]], "relaxed_in": "r²SCAN", "starting_structure": "a guess, made by putting other elements into a known structure and scaling its cell"}, "ground_state": {"method": "r²SCAN", "program": "our DFT code", "energy_above_hull_meV_per_atom": 74, "magnetic_order": "none"}, "notes_on_the_results": {"notes": ["At Ba1, Ba2, Ba3, Ba4 and Ni, a coarser mesh of k-points may change the gradient by up to a quarter, or by 0.04 × 10²¹ V/m² where it is small.", "Where the asymmetry is near 1, Vzz's sign and axis say little.", "The remaining notes are on the crystal's structure and ground state.", "The crystal's relaxation moved far from the starting structure."]}, "run_times": {"this_property": ["Our DFT code, r²SCAN single point with electric field gradients, 2 runs (8 atoms): 29 s (672 k-points) and 54 s (1,352 k-points) on 16 vCPUs (AMD EPYC)."]}}